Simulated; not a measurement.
{"material": "AlN with Sc on 41.7% of the cation sites, as a (0001) film at +1% biaxial strain", "series": ["AlN with n Sc on cation sites, in a cell of 48 formula units, as a film at +1% strain: the number n changes", "AlN with 20 Sc on cation sites, in a cell of 48 formula units, as a film: the strain changes"], "method": "Plane-wave PAW DFT in our DFT code, with static nuclei, in a neutral periodic cell of 48 formula units, Al28Sc20N48. Structures were searched with the learned potential PET-MAD, which also proposed the steps, and relaxed on r²SCAN+rVV10's forces at the k-point (¼, ¼, ¼). Values in r²SCAN, PBEsol and LDA are each relaxed again in that functional, on its own lattice, and HSE06's are single points on the r²SCAN+rVV10 structures. Energies, gaps and charges are taken on four k-points that include Γ, after a search for lower electronic states, which also tries spin in the main method, and in the others if the gap is narrow. A gap is between the last filled and the first empty level there, a defect's included. The smooth cutoff is centred at 570 eV, or 510 eV in HSE06. The film is a bulk cell with no surfaces, whose plane is held at this strain from the same composition's stress-free wurtzite phase (positive is tensile). Its height is free. The cations are in one fixed quasi-random arrangement. Coordinations are Hoppe's effective ones, with their weighted bond lengths. The dopants' and vacancies' sites aren't searched again in the reversed state, so it can differ in energy. Uniform reversal is a climbing elastic band on which the columns of atoms along c are held in step. The atoms are otherwise free. A barrier is its top over the starting state. That top wasn't tested for a second unstable direction, so a lower way may lie beside it. The polarisation is half the charge that a reversal moves along c, by Berry phases. Those phases, and the images' and the reversed state's energies, are at (¼, ¼, ¼). The steepest slope is the field along c at which the band's own path would run downhill throughout. Nothing is relaxed in a field, so it only estimates the intrinsic coercive field. Real films switch by nuclei and moving walls, at lower fields. The free path holds no atoms, and its barrier depends on the cell's size. It was searched with PET-MAD, on which its way between the saddles rests. The other methods have only the saddle that is highest in the main one.", "known_errors": ["The checks against measurements give mean differences, for r²SCAN+rVV10 unless another method is named. Our marks were set beforehand. A value's is in brackets, and changes between compositions or stresses have to be within 50% of their size, with 80% going the right way.", "The polarisation, against the remanent one of AlScN, AlBN, AlYN, AlGdN, GaScN and ZnMgO films: 7% off on 15 values (mark 10%); the changes are 37% off; 6 of 6 go the right way. This met our marks.", "The steepest slope of a uniform reversal's energy against its polarisation, in stress-free cells, against alloy films' coercive fields: 4.0 times as large on 9 values (mark 50%). This missed our marks. In clamped AlScN it's 6 times. Films switch by nuclei and moving walls.", "That slope's relative changes, against those of coercive fields: the changes are 39% off; 12 of 14 go the right way. This met our marks.", "Barriers have no measured values. Other dopants weren't checked, nor the effects of vacancies.", "VASP's r²SCAN+rVV10 differs by 1% on 6 barriers (of 228 meV per formula unit on average).", "In undoped crystals, on 24 barriers (of 409 meV per formula unit on average), the differences from the RPA are 3% for r²SCAN+rVV10, 4% for r²SCAN, 8% for PBEsol, 4% for LDA and 2% for HSE06.", "The free path is searched twice, the second time harder, and the lower sound one is kept. ", "Our DFT code warns that the Berry phases' mesh is coarse, but 2×2×4 k-points changed 7 polarisations by 0.2% at most.", "Another quasi-random arrangement of the dopants changed 12 uniform barriers by 4% on average, and 19 meV per formula unit at most."], "starting_state": {"r²SCAN+rVV10": {"a_A": 3.341, "c_A": 4.889, "c_over_a": 1.463, "mean_u": 0.409, "least_and_most_buckling_of_a_column_A": [0.25, 0.57], "volume_per_cation_site_A3": 23.63, "by_element": {"Al": {"coordination": 4.0, "bond_A": 1.917, "bader_charge_e": 2.49}, "Sc": {"coordination": 4.0, "bond_A": 2.086, "bader_charge_e": 1.88}, "N": {"coordination": 3.8, "bond_A": 1.969, "bader_charge_e": -2.24}}, "mean_stress_in_the_plane_GPa": 2.0}, "gap_eV": {"r²SCAN+rVV10": 3.22, "HSE06": 4.07}}, "uniform_reversal": {"by the layered hexagonal structure": {"motion": "Each buckled layer flattens, and buckles the other way.", "barrier_meV_per_formula_unit": {"r²SCAN+rVV10": 113.5, "r²SCAN": 130.3, "PBEsol": 71.4, "LDA": 52.7, "HSE06": 113.4}, "polarisation_uC_per_cm2": {"r²SCAN+rVV10": 93.4, "r²SCAN": 96.0, "PBEsol": 87.4, "LDA": 82.5}, "steepest_slope_as_a_field_there_and_back_MV_per_cm": {"r²SCAN+rVV10": [13.3, 13.5], "r²SCAN": [14.6, 14.8], "PBEsol": [9.3, 9.5], "LDA": [7.7, 8.0]}, "reversed_state's_energy_meV_per_formula_unit": {"r²SCAN+rVV10": -2.4, "r²SCAN": -2.3, "PBEsol": -2.0, "LDA": -2.0}, "r²SCAN+rVV10": {"anions'_mean_travel_against_the_cations_A": 0.889, "effective_charge_of_an_anion_over_that_travel_e": -3.1, "images": {"charge_switched_uC_per_cm2": [0.0, 7.5, 17.5, 29.9, 46.0, 68.1, 92.9, 120.3, 142.2, 157.6, 169.5, 179.4, 186.8], "energy_meV_per_formula_unit": [0.0, 5.4, 22.2, 46.5, 74.8, 101.9, 113.0, 99.9, 71.4, 43.7, 20.0, 3.2, -2.4], "largest_force_left_eV_per_A": 0.03}}, "top": {"r²SCAN+rVV10": {"a_A": 3.341, "c_A": 4.444, "c_over_a": 1.33, "mean_u": 0.4995, "least_and_most_buckling_of_a_column_A": [0.0, 0.01], "volume_per_cation_site_A3": 21.48, "by_element": {"Al": {"coordination": 3.9, "bond_A": 1.907, "bader_charge_e": 2.51}, "Sc": {"coordination": 4.5, "bond_A": 2.068, "bader_charge_e": 1.86}, "N": {"coordination": 4.0, "bond_A": 1.964, "bader_charge_e": -2.24}}, "mean_stress_in_the_plane_GPa": -17.2}, "gap_eV": {"r²SCAN+rVV10": 1.54, "HSE06": 2.31}}}}, "lowest_free_path_found": {"search": "PET-MAD relaxed 10 paths, towards 1 reversed state. The one that was kept, by its r²SCAN+rVV10 top, began as the route by the layered hexagonal structure, taken by single columns. It has 14 high summits in PET-MAD, of which r²SCAN+rVV10 refined 1.", "barrier_meV_per_formula_unit": {"r²SCAN+rVV10": 45.0, "r²SCAN": 46.2, "PBEsol": 37.4, "LDA": 32.6, "HSE06": 43.3}, "r²SCAN+rVV10": {"barrier_eV_per_cell": 2.16, "barrier_over_the_lowest_uniform_one": 0.4, "columns_at_the_top": {"under a fifth of the way": 16, "on their way": 3, "over four fifths of the way": 5}}, "top": {"r²SCAN+rVV10": {"a_A": 3.341, "c_A": 4.833, "c_over_a": 1.447, "mean_u": 0.4605, "least_and_most_buckling_of_a_column_A": [-0.53, 0.53], "volume_per_cation_site_A3": 23.36, "by_element": {"Al": {"coordination": 3.9, "bond_A": 1.906, "bader_charge_e": 2.5}, "Sc": {"coordination": 4.1, "bond_A": 2.086, "bader_charge_e": 1.89}, "N": {"coordination": 3.7, "bond_A": 1.959, "bader_charge_e": -2.24}}, "mean_stress_in_the_plane_GPa": -1.8}, "gap_eV": {"r²SCAN+rVV10": 2.6, "HSE06": 3.43}}}, "changes": {"from": "AlN with Sc on 41.7% of the cation sites, as a (0001) film at 0% biaxial strain", "the barrier to uniform reversal by the layered hexagonal structure, in meV per formula unit": {"r²SCAN+rVV10": -56.2, "r²SCAN": -57.6, "PBEsol": -50.6, "LDA": -47.9, "HSE06": -55.8, "methods_agree_on_the_sign": "yes"}, "the barrier on the lowest free path found, in meV per formula unit": {"r²SCAN+rVV10": -11.4, "r²SCAN": -9.1, "PBEsol": -14.4, "LDA": -16.9, "HSE06": -10.0, "methods_agree_on_the_sign": "yes"}, "the polarisation that reverses by the layered hexagonal structure, in μC/cm²": {"r²SCAN+rVV10": -9.0, "r²SCAN": -8.5, "PBEsol": -10.9, "LDA": -12.6, "methods_agree_on_the_sign": "yes"}}, "r²SCAN+rVV10_structure_at_the_top_by_the_layered_hexagonal_structure": {"cell_A": [[10.023, 0.0, 0.0], [0.0, 11.573, 0.0], [0.0, 0.0, 8.887]], "fractional_positions": {"Al": "0.9988 0.0087 0.9673; 0.1589 0.2446 0.9722; 0.9941 0.0037 0.4859; 0.1589 0.2480 0.4824; 0.9932 0.1684 0.7233; 0.1546 0.4132 0.7237; 0.9989 0.6727 0.2297; 0.1631 0.9228 0.2326; 0.9920 0.4996 0.4810; 0.9948 0.6667 0.7225; 0.1617 0.9232 0.7219; 0.3337 0.1671 0.2290; 0.4990 0.4114 0.2320; 0.5055 0.2479 0.4803; 0.5049 0.7470 0.9737; 0.5062 0.9187 0.2292; 0.5083 0.9170 0.7262; 0.8348 0.2510 0.9714; 0.6769 0.0002 0.4829; 0.8335 0.2507 0.4844; 0.6748 0.1633 0.7247; 0.8340 0.4153 0.7230; 0.6672 0.4993 0.9719; 0.8394 0.9132 0.2345; 0.6726 0.4980 0.4828; 0.8346 0.7499 0.4807; 0.6750 0.6672 0.7253; 0.8387 0.9167 0.7199", "Sc": "0.0001 0.1593 0.2299; 0.1601 0.4104 0.2300; 0.9939 0.4972 0.9712; 0.1610 0.7612 0.9760; 0.1546 0.7554 0.4781; 0.3355 0.9974 0.9783; 0.5039 0.2495 0.9787; 0.3373 0.0044 0.4765; 0.3289 0.1695 0.7266; 0.5091 0.4158 0.7236; 0.3314 0.4951 0.9760; 0.3329 0.6695 0.2269; 0.3301 0.4908 0.4786; 0.5101 0.7530 0.4817; 0.3320 0.6710 0.7281; 0.6759 0.9966 0.9733; 0.6681 0.1625 0.2342; 0.8281 0.4186 0.2310; 0.8323 0.7532 0.9729; 0.6692 0.6649 0.2276", "N": "0.9978 0.9888 0.2314; 0.1745 0.2384 0.2321; 0.9943 0.1661 0.4835; 0.1466 0.4094 0.4792; 0.9985 0.0052 0.7217; 0.1491 0.2532 0.7219; 0.9953 0.1690 0.9694; 0.1602 0.4017 0.9745; 0.9968 0.5154 0.2302; 0.1555 0.7608 0.2282; 0.9869 0.6598 0.4838; 0.1553 0.9301 0.4783; 0.9960 0.5009 0.7221; 0.1513 0.7603 0.7253; 0.9994 0.6664 0.9691; 0.1545 0.9328 0.9755; 0.3380 0.0005 0.2286; 0.4910 0.2508 0.2329; 0.3328 0.1819 0.4789; 0.5152 0.4096 0.4794; 0.3360 0.9884 0.7260; 0.5144 0.2407 0.7250; 0.3216 0.1719 0.9757; 0.5105 0.4208 0.9751; 0.3397 0.4917 0.2293; 0.5019 0.7613 0.2275; 0.3313 0.6673 0.4789; 0.5166 0.9261 0.4813; 0.3195 0.4912 0.7256; 0.5162 0.7536 0.7269; 0.3405 0.6730 0.9751; 0.5066 0.9043 0.9733; 0.6745 0.9863 0.2331; 0.8347 0.2502 0.2315; 0.6714 0.1646 0.4826; 0.8326 0.4136 0.4837; 0.6743 0.9996 0.7223; 0.8325 0.2512 0.7227; 0.6808 0.1687 0.9752; 0.8197 0.4097 0.9701; 0.6517 0.4935 0.2304; 0.8438 0.7555 0.2322; 0.6813 0.6590 0.4795; 0.8369 0.9149 0.4847; 0.6819 0.5073 0.7236; 0.8340 0.7528 0.7213; 0.6591 0.6586 0.9730; 0.8511 0.9224 0.9700"}}, "run_times": ["one route's r²SCAN+rVV10 relaxations and elastic bands in our DFT code, with starts and steps from PET-MAD (96 atoms): 450 s on 8 vCPUs (AMD EPYC).", "a search for paths with PET-MAD, and its r²SCAN+rVV10 saddles in our DFT code, 2 runs (96 atoms): 2,230 to 4,792 s each on 16 vCPUs (AMD EPYC, Intel Xeon).", "r²SCAN+rVV10 single points in our DFT code, with a search for lower electronic states and Bader charges (96 atoms): 266 s on 16 vCPUs (AMD EPYC).", "the phases, bands and saddle relaxed again in r²SCAN, in our DFT code, with steps from PET-MAD (96 atoms): 476 s on 8 vCPUs (AMD EPYC).", "r²SCAN single points in our DFT code, with a search for lower electronic states (96 atoms): 110 s on 16 vCPUs (AMD EPYC).", "the phases, bands and saddle relaxed again in PBEsol, in our DFT code, with steps from PET-MAD (96 atoms): 430 s on 8 vCPUs (AMD EPYC).", "PBEsol single points in our DFT code, with a search for lower electronic states (96 atoms): 49 s on 16 vCPUs (AMD EPYC).", "the phases, bands and saddle relaxed again in LDA, in our DFT code, with steps from PET-MAD (96 atoms): 492 s on 8 vCPUs (AMD EPYC).", "LDA single points in our DFT code, with a search for lower electronic states (96 atoms): 33 s on 16 vCPUs (AMD EPYC).", "HSE06 single points in our DFT code, with a search for lower electronic states (96 atoms): 25 s on one H200.", "r²SCAN+rVV10 single points in our DFT code, with a search for lower electronic states and Berry phases (96 atoms): 234 s on 16 vCPUs (AMD EPYC).", "r²SCAN single points in our DFT code, with a search for lower electronic states and Berry phases (96 atoms): 262 s on 16 vCPUs (AMD EPYC).", "PBEsol single points in our DFT code, with a search for lower electronic states and Berry phases (96 atoms): 51 s on 16 vCPUs (AMD EPYC).", "LDA single points in our DFT code, with a search for lower electronic states and Berry phases (96 atoms): 70 s on 16 vCPUs (AMD EPYC)."]}